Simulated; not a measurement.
{"formula": "ZrRu", "space_group": "Pm-3m", "property": "relaxed structure and ground state", "method": {"name": "r²SCAN-L", "program": "VASP 6.6.1", "in_general": "The crystal is relaxed with density functional theory in VASP, a plane-wave PAW code, using r²SCAN-L, a meta-GGA functional that takes the density's Laplacian in place of the orbitals' kinetic energy, with spin. DFT starts from a learned potential's guess (PET-MAD or PET-OMat) where that lies near the starting structure, and from the starting structure too where the guess goes far. A few collinear magnetic orders are tried wherever a moment survives, and the relaxation keeps the starting symmetry unless such an order lowers it. All this is at 0 K, for perfectly ordered crystals, without zero-point energy, spin–orbit coupling, a Hubbard U or long-range dispersion forces. VASP gives the energies, forces and stresses, and our own optimiser moves the atoms and the cell, with the stress corrected for the finite cutoff. With moments it converges badly in VASP at these settings. In our tests on 16 small magnets a tenth of its runs failed, and only four crystals had a result after four or more hours on 16 CPUs. Four elements that it doesn't take here converged in it to energies that seem too low by over 0.1 eV per atom, and a compound could do the same.", "caveats": ["In our tests this functional took one or more elements, which it isn't run on, to energies that seem too low by over 0.1 eV per atom. A compound could do the same."]}, "structure": {"cell": {"a": 3.27}, "sites": [["Zr", "1a", 0, 0, 0], ["Ru", "1b", 0.5, 0.5, 0.5]], "relaxed_in": "r²SCAN-L", "starting_structure": "a measured one from the Crystallography Open Database", "before_relaxation": {"space_group": "Pm-3m", "cell": {"a": 3.25}, "sites": [["Zr", "1a", 0, 0, 0], ["Ru", "1b", 0.5, 0.5, 0.5]]}}, "values": {"volume_Å3_per_atom": 17.49, "density_g_per_cm3": 9.13, "formation_energy_eV_per_atom": -0.684, "band_gap_eV": 0.0, "magnetic_order": "none"}, "measured": ["Measured at an unlisted temperature: a = 3.250 Å (Zeitschrift für Metallkunde 54, 455, 1963; COD 1539013). The relaxed volume is 1.9% larger."], "notes_on_the_results": {"notes": ["Relaxed ZrRu: space group Pm-3m, 2 atoms in the primitive cell, 17.49 Å³ per atom, 9.13 g/cm³", "Neighbours: Zr has 8 Ru at 2.83 Å and 6 Zr at 3.27 Å. Ru has 8 Zr at 2.83 Å and 6 Ru at 3.27 Å.", "Formation energy: −0.684 eV per atom, from hcp Zr (space group P6_3/mmc) and hcp Ru (space group P6_3/mmc).", "Magnetism: no moments. No lower state came from starting with parallel spins.", "Band gap (r²SCAN-L): none, so it is a metal. Its electrons could fill whole bands, but these overlap the next by at least 1.64 eV. The density of states at the Fermi level, averaged over about 0.1 eV, is 0.26 per eV per atom."]}, "run_times": {"this_calculation": ["VASP, r²SCAN-L single point, 3 runs (2 atoms, light settings): from 25 s (1,024 k-points) to 11 min (128 k-points, spin-polarised) on 4 vCPUs, summing to 14 min.", "The learned potential PET-OMat, finite-difference Hessian to precondition DFT's relaxation, 2 runs (2 atoms): 6 to 9 s each on 4 vCPUs (AMD EPYC).", "VASP, r²SCAN-L relaxation, 2 runs (2 atoms, 3 steps): 85 s (1,372 k-points) and 94 s (3,456 k-points) on 4 vCPUs.", "VASP, r²SCAN-L single point with band energies (2 atoms, 1,372 k-points, bands at 140 k-points): 1.9 min on 4 vCPUs (AMD EPYC).", "Together these used 77 vCPU-minutes."]}}